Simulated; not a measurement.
{"formula": "Rb2Pa(BO3)2", "space_group": "R-3m", "property": "orbital make-up of the electronic states", "method": {"name": "r²SCAN, with Löwdin's projections of the states", "program": "our DFT code", "known_error": "In our tests on 61 crystals, our DFT code and VASP agreed within 0.05 eV on a centre and 1 point on a share nine times in ten, but another choice of orbitals often changes a share by 10 to 60% of itself, and typically moves a centre by 0.1 eV, or by 0.3 for an early metal's d and 0.7 for a metal's p."}, "notes": ["Our DFT code projects the states on free atoms' orbitals, made orthogonal by Löwdin's method, and our own script averages over energy, so counts and shares are approximate.", "A shell's centre is the mean energy of the middle 80% of its filled states, over all its element's atoms, and its marks are the means around their 10% and 90% points. Its count includes its share of the bonds, so a formally empty shell has one too.", "What a shell has below the lowest energy that is counted, as in the 2s bands of N, O and F, is left out, so its count can be short.", "Energies are from the valence-band top, and states are counted down to −12 eV, or −17 for Rb 4p. A shell may have gaps between its marks, so its centre is a mean and needn't be a level. Weight in a distant band can pull a mark far out, and the centre too.", "In reality the 5f states of Pa are much changed by spin–orbit coupling and by correlation, which are left out, so their figures are only a rough guide.", "The shares of the highest filled and the lowest empty state are means over any states that are degenerate with them. Those within 0.3 eV can differ, since a flatter band nearby can outweigh that state.", "The rest of the states lies in shells that aren't named, such as most elements' outer s, or in no orbital, as between the atoms. Most metals' empty p shells aren't projected on, so their neighbours' counts and shares take in part of that weight.", "The d shell of Pa is wide enough to take in part of the neighbours' states, so its weight in the filled states can be too high.", "These states are calculated without spin–orbit coupling, which would split Rb 4p.", "The remaining notes are on the crystal's structure and ground state.", "Few compounds of Pa have been made, so a missing competing phase is likelier than usual.", "A partly filled 5f shell has several states in r²SCAN, and a calculation can end in one that is up to 0.1 eV per atom above the lowest, with another gap and another ranking of the magnetic orders.", "r²SCAN puts the filled 5f levels of protactinium too high and the empty ones too low, so the real gap may be much wider than r²SCAN's, as it was by 1.5 to 2 eV in our tests of three dioxides.", "With spin–orbit coupling a gap in r²SCAN is usually too narrow, so it needn't be nearer the real one than the gap without.", "r²SCAN can choose the wrong magnetic order, or give one to a crystal that really has none."], "caution": "The crystal's structure or ground state is in some doubt; see the notes after the results.", "structure": {"cell": {"a": 5.553, "c": 18.915}, "sites": [["Rb", "6c", 0, 0, 0.2086], ["Pa", "3a", 0, 0, 0], ["B", "6c", 0, 0, 0.4047], ["O", "18h", 0.1436, 0.8564, 0.5951]], "relaxed_in": "r²SCAN", "starting_structure": "a calculated one from the Alexandria database"}, "values": {"filled_shells": {"Rb 4p": {"electrons_per_atom": 5.9, "centre_eV": -12.7, "lower_mark_eV": -13.0, "upper_mark_eV": -12.3}, "Pa 6d": {"electrons_per_atom": 1.4, "centre_eV": -6.73, "lower_mark_eV": -9.4, "upper_mark_eV": -4.8}, "Pa 5f": {"electrons_per_atom": 1.8, "centre_eV": -2.24, "lower_mark_eV": -7.1, "upper_mark_eV": 0.0}, "B 2p": {"electrons_per_atom": 1.0, "centre_eV": -7.46, "lower_mark_eV": -8.5, "upper_mark_eV": -6.6}, "O 2p": {"electrons_per_atom": 4.8, "centre_eV": -5.86, "lower_mark_eV": -8.7, "upper_mark_eV": -4.1}}, "shares_within_0.3_eV_of_the_valence_band_top_percent": {"Pa 5f": 99}, "shares_within_0.3_eV_of_the_conduction_band_bottom_percent": {"Pa 5f": 79, "B 2p": 10, "O 2p": 4, "Pa 6d": 1, "the rest": 6}, "shares_of_the_highest_filled_state_percent": {"Pa 5f": 100}, "shares_of_the_lowest_empty_state_percent": {"Pa 5f": 79, "B 2p": 15, "O 2p": 1, "the rest": 4}}, "ground_state": {"method": "r²SCAN", "program": "our DFT code", "energy_above_hull_meV_per_atom": 15, "magnetic_order": "antiferromagnetic", "kind_of_order_is_decided_in_this_method": false}, "notes_on_the_results": {"notes": ["The highest energy at which Rb 4p holds most of the states is −12.27 eV, and the next band begins 2.45 eV above that.", "The remaining notes are on the crystal's structure and ground state.", "The ground state's moments on protactinium are the spins alone, without the orbital moments that spin–orbit coupling brings. The real moments on protactinium, and their order, may be quite different, or they may vanish.", "The magnetic order is undecided, since the lowest states are too close to rank with confidence.", "The gap depends on the order: in r²SCAN and on the same k-points, another state, with a net moment of 1.0 μB per formula unit, has a gap that is 0.17 eV narrower."]}, "run_times": {"this_property": ["Our DFT code, r²SCAN single point with density of states (22 atoms, 60 k-points, 630-point k-mesh for the density of states, spin-polarised): 2.2 min on 16 vCPUs (Intel Xeon)."]}}